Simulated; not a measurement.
{"formula": "K2CuGa3Se6", "space_group": "C2/c", "property": "relaxed structure and ground state", "method": {"name": "vdW-DF2", "program": "VASP 6.6.1", "in_general": "The crystal is relaxed with density functional theory in VASP, a plane-wave PAW code, using vdW-DF2, a nonlocal van der Waals functional, with spin. DFT starts from a learned potential's guess (PET-MAD or PET-OMat) where that lies near the starting structure, and from the starting structure too where the guess goes far. A few collinear magnetic orders are tried wherever a moment survives, and the relaxation keeps the starting symmetry unless such an order lowers it. All this is at 0 K, for perfectly ordered crystals, without zero-point energy, spin–orbit coupling or a Hubbard U. VASP gives the energies, forces and stresses, and our own optimiser moves the atoms and the cell, with the stress corrected for the finite cutoff."}, "values": {"volume_Å3_per_atom": 29.07, "density_g_per_cm3": 3.93, "formation_energy_eV_per_atom": -0.831, "band_gap_eV": 0.64, "least_direct_gap_eV": 0.64, "magnetic_order": "none"}, "structure": {"cell": {"a": 11.484, "b": 11.508, "c": 21.318, "beta": 97.84}, "sites": [["K", "8f", 0.0875, 0.1937, 0.0821], ["K", "8f", 0.1712, 0.4326, 0.4178], ["Cu", "8f", 0.2511, 0.3134, 0.2503], ["Ga", "4e", 0, 0.058, 0.25], ["Ga", "4e", 0, 0.5681, 0.25], ["Ga", "8f", 0.0348, 0.1871, 0.8845], ["Ga", "8f", 0.2164, 0.4364, 0.6166], ["Se", "8f", 0.09, 0.2953, 0.5455], ["Se", "8f", 0.1, 0.4349, 0.1799], ["Se", "8f", 0.1121, 0.0558, 0.678], ["Se", "8f", 0.135, 0.1918, 0.3201], ["Se", "8f", 0.1492, 0.318, 0.8216], ["Se", "8f", 0.1946, 0.0782, 0.9546]], "relaxed_in": "vdW-DF2", "starting_structure": "a measured one from the Crystallography Open Database", "before_relaxation": {"space_group": "C2/c", "cell": {"a": 11.031, "b": 11.05, "c": 20.808, "beta": 97.71}, "sites": [["K", "8f", 0.0847, 0.1906, 0.0797], ["K", "8f", 0.1667, 0.4371, 0.4196], ["Cu", "8f", 0.2499, 0.3129, 0.2504], ["Ga", "4e", 0, 0.0569, 0.25], ["Ga", "4e", 0, 0.5678, 0.25], ["Ga", "8f", 0.0323, 0.1871, 0.8809], ["Ga", "8f", 0.2174, 0.4381, 0.6202], ["Se", "8f", 0.0854, 0.302, 0.5499], ["Se", "8f", 0.101, 0.4343, 0.1808], ["Se", "8f", 0.1129, 0.0582, 0.6795], ["Se", "8f", 0.1355, 0.1903, 0.3184], ["Se", "8f", 0.1479, 0.3168, 0.8204], ["Se", "8f", 0.1862, 0.0725, 0.9505]]}}, "measured": ["Measured at an unlisted temperature: a = 11.031 Å, b = 11.050 Å, c = 20.808 Å and β = 97.71° (Ma et al., Inorganic Chemistry, 2003; COD 4313156). The relaxed volume is 11.0% larger. In the measured cell, the relaxed fractional coordinates put every atom within 0.14 Å of its measured place."], "notes_on_the_results": {"notes": ["Relaxed K₂CuGa₃Se₆: space group C2/c, 48 atoms in the primitive cell, 29.07 Å³ per atom, 3.93 g/cm³", "Neighbours: K1 and K2 have 7 Se at 3.38 to 3.80 Å [1 more Se at 4.48 to 4.49 Å]. Cu has 4 Se (2 at 2.53 and 2 at 2.55 Å) [CuSe₄ tetrahedron, angles 106 to 115°]. Ga1, Ga2, Ga3 and Ga4 have 4 Se at 2.50 to 2.54 Å [GaSe₄ tetrahedron, angles 102 to 117°]. Se1 has 2 Ga at 2.53 and 2.54 Å (107° apart) and 3 K (1 at 3.38, 1 at 3.39 and 1 at 3.80 Å). Se2, Se3, Se4 and Se5 have 2 Ga at 2.50 to 2.53 Å, 1 Cu at 2.53 to 2.55 Å and 2 K at 3.42 to 3.52 Å. Se6 has 2 Ga at 2.54 Å (106° apart) and 3 K (1 at 3.38, 1 at 3.40 and 1 at 3.78 Å). The shortest Ga–Ga distance is 4.00 Å.", "Formation energy: −0.831 eV per atom, from bcc K (space group Im-3m), fcc Cu (space group Fm-3m), α-Ga (space group Cmce) and trigonal Se (space group P3_121).", "Magnetism: no moments survive from a start with parallel spins.", "Band gap (vdW-DF2): 0.64 eV, direct, at Γ."]}, "run_times": {"this_calculation": ["The learned potential PET-MAD, first guess at the structure, which DFT may not use (48 atoms): 14 s on 4 vCPUs (AMD EPYC).", "VASP, vdW-DF2 single point, 3 runs (48 atoms): from 8.7 min (9 k-points, spin-polarised, light settings) to 23 min (32 k-points) on 32 vCPUs, summing to 42 min.", "The learned potential PET-OMat, finite-difference Hessian to precondition DFT's relaxation (48 atoms): 13 s on 4 vCPUs (AMD EPYC).", "VASP, vdW-DF2 relaxation (48 atoms, 9 k-points, 4 steps): 25 min on 32 vCPUs (Intel Xeon).", "VASP, vdW-DF2 single point with band energies (48 atoms, 16 k-points, bands at 65 k-points): 38 min on 32 vCPUs (AMD EPYC).", "Together these used 56 vCPU-hours."]}}